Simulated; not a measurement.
{"formula": "AgAs", "space_group": "P2_12_12_1", "property": "orbital make-up of the electronic states", "method": {"name": "r²SCAN, with Löwdin's projections of the states", "program": "our DFT code", "known_error": "In our tests on 61 crystals, our DFT code and VASP agreed within 0.05 eV on a centre and 1 point on a share nine times in ten, but another choice of orbitals often changes a share by 10 to 60% of itself, and typically moves a centre by 0.1 eV, or by 0.3 for an early metal's d and 0.7 for a metal's p."}, "notes": ["Our DFT code projects the states on free atoms' orbitals, made orthogonal by Löwdin's method, and our own script averages over energy, so counts and shares are approximate.", "A shell's centre is the mean energy of the middle 80% of its filled states, over all its element's atoms, and its marks are the means around their 10% and 90% points. Its count includes its share of the bonds, so a formally empty shell has one too.", "Energies are from the Fermi level, and states are counted down to −12 eV, or −17 for As 4s and As 4p. A shell may have gaps between its marks, so its centre is a mean and needn't be a level. Weight in a distant band can pull a mark far out, and the centre too.", "Densities of states are of both spins, and are converged to about 5%, except beside narrow peaks and in dips. Those at the Fermi level are averaged over about 0.1 eV, so beside a steep edge they take in its tail.", "The rest of the states lies in shells that aren't named, such as most elements' outer s, or in no orbital, as between the atoms. Most metals' empty p shells aren't projected on, so their neighbours' counts and shares take in part of that weight."], "values": {"filled_shells": {"Ag 4d": {"electrons_per_atom": 9.8, "centre_eV": -4.74, "lower_mark_eV": -5.9, "upper_mark_eV": -3.4}, "As 4s": {"electrons_per_atom": 1.7, "centre_eV": -11.12, "lower_mark_eV": -13.6, "upper_mark_eV": -5.2}, "As 4p": {"electrons_per_atom": 3.6, "centre_eV": -3.53, "lower_mark_eV": -7.5, "upper_mark_eV": -0.8}}, "states_at_the_fermi_level_per_eV_per_atom": 0.06, "mean_states_per_eV_per_atom_in_ranges_from_the_fermi_level": {"−1.5 to 0 eV": 0.36, "−0.3 to 0 eV": 0.11, "0 to 0.3 eV": 0.036, "0 to 1.5 eV": 0.23}, "shares_at_the_fermi_level_percent": {"As 4p": 71, "Ag 4d": 14, "As 4s": 6, "the rest": 9}, "states_at_the_fermi_level_per_eV_per_atom_of_its_element": {"Ag 4d": 0.017, "As 4s": 0.007, "As 4p": 0.084}}, "structure": {"cell": {"a": 4.69, "b": 7.582, "c": 9.218}, "sites": [["Ag", "4a", 0.1532, 0.0325, 0.3093], ["Ag", "4a", 0.1487, 0.8138, 0.0755], ["As", "4a", 0.0078, 0.2599, 0.8288], ["As", "4a", 0.2445, 0.5497, 0.5079]], "relaxed_in": "r²SCAN", "starting_structure": "a calculated one from the Alexandria database"}, "ground_state": {"method": "r²SCAN", "program": "our DFT code", "energy_above_hull_meV_per_atom": 89, "magnetic_order": "none"}, "notes_on_the_results": {"notes": ["Within 1.5 eV of the Fermi level the density of states, per eV and atom and averaged over about 0.1 eV, is highest (0.51) at −0.60 eV. Within 1.5 eV of the Fermi level it is lowest (0.035) at +0.15 eV."]}, "run_times": {"this_property": ["Our DFT code, r²SCAN single point with density of states (16 atoms, 160 k-points, 882-point k-mesh for the density of states): 2.8 min on 16 vCPUs (Intel Xeon)."]}}